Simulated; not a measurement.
{"material": "ScB₁₂ on AlP(110)", "family": "metallic compounds on III–V and II–VI semiconductors", "design": {"semiconductor": "AlP", "face": "(110)", "contact": "ScB12"}, "name": "ScB₁₂ on AlP(110)", "semiconductor": "AlP", "semiconductor_face": "(110)", "contact": "ScB12", "contact_structure": "relaxed from COD 1511397", "contact_space_group": "Fm-3m", "spin": "none, so any magnetic order is left out", "terminating_element": null, "segregated_element": null, "method": "Periodic cells of alternating semiconductor and contact, each with two interfaces and its own orientation of the contact, which takes the strain. The learned potential PET-MAD chose each cell's endings and arrangement. Our DFT code then relaxed all but the semiconductor's middle in r²SCAN (PAW, 480 eV). A barrier joins r²SCAN's Fermi level to the bulk's HSE06 band edges through the electrostatic potential in that middle, with spin–orbit coupling in the valence edge. It and the interface energy are means of the cell's two interfaces. The interface energy is against the bulk semiconductor and the strained contact, whose strain energy is the learned potential's, at the chemical potentials given, which are in the middle of any range that is left free, and against the pure element for any added atoms. That with no reservoir has each cell at the potentials that favour it least, of those that the two crystals allow. A relaxation has settled once its forces are under 0.12 eV/Å and the next step promises under 0.03 eV, or once they are under 0.35 eV/Å and two steps have gained under 0.03 eV.", "check_against_measurements": {"summary": "This method failed its comparison with measurements on such contacts. Against 47 published barriers of cleanly laid contacts on III–V crystals, nearly all pure metals and two on an antimony-covered face, it was 0.30 eV off (root mean square), and 0.19 eV too low on average. The difference between two contacts on one crystal was 0.22 eV off, which is worse than the 0.17 eV of predicting none, though the difference between two semiconductors under one metal did beat that. These compounds, the ordered alloys and interface energies are unchecked. So these values are this method's, and aren't known to be a real contact's.", "properties": {}}, "notes": ["every interface is clean and at 0 K; the search lets the outer 3 to 4 Å of each crystal mix, which for a reactive metal can take up most or all of the contact, as that may be only 11 Å thick", "the search is short and can miss the lowest arrangement, and the barriers have no image lowering or band bending", "the k-mesh is shifted to leave out the zone's centre, so states at a band's very edge aren't sampled; a negative barrier means that the Fermi level lies in the band, and its size is rough", "VASP supplied the band edges' small steps from the k-mesh to the true extrema, and the spin–orbit shift"], "electron_barrier_eV": 0.32, "hole_barrier_eV": 1.94, "hse06_band_gap_eV": 2.26, "interface_energy_J_per_m2": 1.72, "interface_energy_with_no_reservoir_J_per_m2": 2.13, "values_are": "means over the cells", "cells_without_a_result": 0, "barrier_standard_error_eV": 0.09, "barrier_standard_error_is": "from these cells' scatter", "chemical_potentials_against_the_elements_eV": {"Al": -0.75, "P": -0.75, "Sc": -1.49, "B": -0.12}, "cells": [{"contact_face": "(100)", "contact_strains_percent": [4.6, -1.4], "area_angstrom2": 84.7, "formula": "Al52B141P51Sc16", "electron_barrier_eV": 0.5, "hole_barrier_eV": 1.76, "interface_energy_J_per_m2": 1.97, "rough_electron_barriers_at_the_semiconductors_upper_and_lower_faces_from_the_field_in_its_middle_eV": [0.4, 0.6], "k_mesh": [4, 2, 1], "largest_force_eV_per_angstrom": 0.092, "relaxation_settled": true, "thickest_mixed_layer_angstrom": 1.4, "contact_atoms": 157, "contact_atoms_over_3.6_angstrom_from_the_semiconductors": 103, "structure_from_the_learned_potential": {"lattice_angstrom": [[-7.738, 0.0, 0.0], [-3.869, -10.944, 0.0], [0.471, -2.018, 40.127]], "species": ["B", "B", "B", "B", "B", "B", "B", "B", "B", "B", "B", "B", "Sc", "Sc", "Sc", "B", "B", "B", "B", "B", "B", "B", "B", "B", "B", "B", "B", "B", "B", "B", "B", "B", "B", "B", "B", "B", "P", "Sc", "Sc", "Al", "P", "P", "Al", "Al", "P", "Al", "P", "Al", "P", "P", "Al", "Al", "P", "Al", "Al", "Al", "Al", "Al", "P", "P", "P", "P", "Al", "P", "Al", "P", "Al", "P", "Al", "P", "Al", "P", "Al", "P", "Al", "P", "Al", "P", "Al", "P", "Al", "P", "Al", "P", "Al", "P", "Al", "P", "Al", "P", "Al", "P", "Al", "P", "Al", "P", "Al", "P", "Al", "P", "Al", "P", "Al", "P", "Al", "P", "Al", "P", "Al", "P", "Al", "P", "Al", "P", "Al", "P", "Al", "P", "P", "P", "P", "Al", "P", "Al", "Al", "Al", "Al", "P", "P", "Al", "Al", "P", "P", "Al", "Sc", "Al", "P", "Al", "Al", "Sc", "Al", "P", "P", "B", "B", "B", "B", "B", "B", "B", "B", "B", "B", "B", "B", "B", "B", "B", "B", "B", "B", "B", "B", "B", "B", "B", "B", "Sc", "Sc", "Sc", "B", "B", "B", "B", "B", "B", "B", "B", "B", "B", "B", "B", "B", "B", "B", "B", "B", "B", "B", "B", "B", "B", "B", "B", "Sc", "Sc", "Sc", "B", "B", "B", "B", "B", "B", "B", "B", "B", "B", "B", "B", "B", "B", "B", "B", "B", "B", "B", "B", "B", "B", "B", "B", "B", "B", "B", "B", "B", "B", "B", "B", "B", "B", "B", "B", "Sc", "Sc", "Sc", "B", "B", "B", "B", "B", "B", "B", "B", "B", "B", "B", "B", "B", "B", "B", "B", "B", "B", "B", "B", "B", "B", "B", "B"], "cartesian_positions_angstrom": [[-5.088, -6.452, -16.062], [-1.153, -2.951, -16.017], [-3.856, -7.672, -16.064], [-8.858, -10.22, -15.842], [-3.78, -5.278, -15.966], [-3.704, -0.44, -15.932], [-6.277, -2.941, -15.82], [-7.63, -4.261, -15.622], [-7.621, -1.675, -15.695], [-7.529, -8.922, -15.497], [-10.19, -6.556, -15.775], [-6.088, -10.177, -15.474], [-11.293, -10.106, -14.893], [-3.859, -2.868, -14.939], [-7.494, -6.572, -14.478], [-1.438, -2.0, -14.622], [-4.966, -7.43, -14.64], [-4.936, -5.434, -14.627], [-2.651, -0.73, -14.572], [-4.877, -0.468, -14.536], [-9.193, -3.876, -14.562], [-6.193, -1.713, -14.533], [-2.718, -5.211, -14.595], [-6.182, -4.164, -14.485], [-8.722, -9.582, -14.286], [-3.251, -7.791, -14.507], [-6.172, -8.727, -14.332], [-9.869, -6.735, -13.988], [-7.69, -4.314, -13.765], [-7.725, -1.503, -13.72], [-5.988, -10.287, -13.562], [-9.762, -8.511, -13.552], [-3.84, -6.34, -13.518], [-3.643, -0.226, -13.23], [-6.75, -2.924, -13.187], [-8.554, -2.96, -13.178], [-0.545, 0.014, -12.557], [-9.659, -10.658, -12.268], [-9.439, -5.054, -12.309], [-5.957, -8.328, -11.929], [-3.78, -1.349, -11.572], [-4.036, -6.758, -11.597], [-9.728, -7.977, -11.497], [-5.931, -2.543, -11.311], [-7.685, -6.757, -11.5], [-1.454, -2.163, -11.303], [-5.752, -9.583, -9.832], [-0.069, -0.294, -9.882], [-9.745, -9.651, -9.754], [-1.897, -4.062, -9.733], [-3.818, 0.047, -9.632], [-3.907, -5.371, -9.663], [-5.798, -4.012, -9.516], [-7.664, -5.441, -9.562], [-5.786, -8.237, -7.842], [-9.703, -8.239, -7.782], [-1.907, -2.72, -7.719], [-5.804, -2.66, -7.615], [-3.869, -6.832, -7.795], [-3.84, -1.343, -7.72], [-7.74, -1.329, -7.711], [-7.744, -6.895, -7.729], [-7.742, -5.494, -5.795], [-9.673, -9.573, -5.825], [-3.867, -5.49, -5.808], [-5.792, -9.542, -5.844], [-3.847, 0.027, -5.784], [-5.803, -4.127, -5.778], [-0.01, 0.018, -5.783], [-1.935, -4.119, -5.82], [-5.804, -2.736, -3.869], [-7.738, -6.84, -3.869], [-1.935, -2.736, -3.869], [-3.869, -6.84, -3.869], [-5.804, -8.208, -3.869], [-3.869, -1.368, -3.869], [-9.673, -8.208, -3.869], [-7.738, -1.368, -3.869], [-3.869, 0.0, -1.935], [-5.804, -4.104, -1.935], [0.0, 0.0, -1.935], [-1.935, -4.104, -1.935], [-3.869, -5.472, -1.935], [-5.804, -9.576, -1.935], [-7.738, -5.472, -1.935], [-9.673, -9.576, -1.935], [-5.804, -8.208, 0.0], [-3.869, -1.368, 0.0], [-9.673, -8.208, 0.0], [-7.738, -1.368, 0.0], [-1.935, -2.736, 0.0], [-3.869, -6.84, 0.0], [-5.804, -2.736, 0.0], [-7.738, -6.84, 0.0], [-3.869, -5.472, 1.935], [-5.804, -9.576, 1.935], [-7.738, -5.472, 1.935], [-9.673, -9.576, 1.935], [0.0, 0.0, 1.935], [-1.935, -4.104, 1.935], [-3.869, 0.0, 1.935], [-5.804, -4.104, 1.935], [-1.935, -2.736, 3.869], [-3.869, -6.84, 3.869], [-5.804, -2.736, 3.869], [-7.738, -6.84, 3.869], [-9.673, -8.208, 3.869], [-7.738, -1.368, 3.869], [-5.804, -8.208, 3.869], [-3.869, -1.368, 3.869], [0.02, 0.017, 5.761], [-1.961, -4.109, 5.797], [-3.856, -0.024, 5.829], [-5.815, -4.116, 5.837], [-7.775, -5.471, 5.81], [-9.65, -9.578, 5.811], [-3.877, -5.478, 5.788], [-5.8, -9.574, 5.807], [-7.736, -1.456, 7.63], [-3.87, -6.785, 7.758], [-3.817, -1.42, 7.818], [-5.859, -8.084, 7.643], [-7.804, -6.769, 7.798], [-9.696, -8.191, 7.723], [-5.769, -2.766, 7.777], [-1.9, -2.829, 7.776], [-0.272, 0.098, 9.326], [-5.958, -9.444, 9.568], [-9.802, -9.731, 9.56], [-3.934, 0.031, 9.707], [-3.646, -5.377, 9.691], [-5.714, -4.069, 9.829], [-1.712, -3.994, 9.806], [-7.525, -5.702, 9.972], [-6.653, -1.44, 11.12], [-5.916, -7.606, 11.153], [-3.582, -6.964, 11.428], [-10.022, -8.96, 11.76], [-2.279, -2.569, 11.797], [-5.322, -10.481, 12.0], [-6.15, -4.154, 12.176], [-4.022, -0.724, 12.175], [-8.012, -5.675, 12.476], [-6.511, -8.581, 12.949], [-8.306, -1.437, 13.069], [-3.366, -5.886, 13.04], [-7.08, -0.029, 13.071], [-8.337, -8.643, 13.052], [-3.172, -4.019, 13.13], [-6.912, -2.482, 13.263], [-4.684, -4.903, 13.514], [-7.385, -10.031, 13.484], [-5.737, -1.107, 13.38], [-7.411, -7.199, 13.566], [-9.578, -5.142, 13.573], [-0.615, 0.006, 14.402], [-5.824, -9.656, 14.343], [-5.803, -7.608, 14.378], [-4.39, -6.406, 14.435], [-8.43, -2.51, 14.497], [-1.976, -3.684, 14.492], [-10.148, -6.514, 14.493], [-5.684, -2.423, 14.561], [-9.976, -10.794, 14.567], [-8.836, -7.729, 14.486], [-4.399, -3.571, 14.521], [-8.755, -9.591, 14.507], [-3.406, -8.681, 14.92], [-7.025, -4.702, 14.714], [-3.104, -1.457, 14.694], [-1.886, -5.07, 15.53], [-7.242, -7.342, 15.553], [-5.852, -1.206, 15.795], [-7.232, -9.934, 15.533], [-5.931, -8.643, 15.758], [-7.119, -2.476, 15.754], [-7.219, -0.075, 15.89], [-3.225, -3.816, 15.791], [-4.658, -4.964, 15.562], [-0.746, -1.27, 15.762], [-3.352, -6.105, 15.901], [-8.499, -8.634, 15.883], [-4.635, -1.288, 16.992], [-4.647, -8.592, 16.955], [-8.41, -5.002, 16.786], [-3.282, -2.556, 16.95], [-11.09, -9.858, 17.15], [-7.17, -6.217, 16.85], [-3.307, -0.144, 16.8], [-3.346, -7.318, 17.122], [-7.166, -3.684, 16.982], [-1.945, -1.299, 17.024], [-9.782, -8.59, 17.016], [-5.887, -4.98, 16.842], [-3.358, -4.908, 18.231], [-7.128, -1.394, 18.122], [-7.234, -8.57, 18.031], [-2.182, 0.11, 18.162], [-9.705, -7.392, 18.272], [-5.808, -3.793, 18.148], [-4.566, -2.606, 18.162], [-4.766, -9.641, 18.322], [-8.502, -6.153, 18.144], [-4.46, 0.066, 18.164], [-4.724, -7.494, 18.288], [-8.559, -3.868, 18.148], [-2.042, -2.639, 18.186], [-9.676, -9.75, 18.305], [-5.902, -6.247, 18.133], [-1.878, -1.258, 19.249], [-9.882, -8.57, 19.631], [-5.943, -5.011, 19.423], [-3.303, -2.406, 19.456], [-11.061, -9.879, 19.448], [-7.185, -6.328, 19.354], [-3.308, -0.14, 19.487], [-3.32, -7.248, 19.392], [-7.168, -3.722, 19.332], [-4.699, -1.273, 19.303], [-4.469, -8.567, 19.704], [-8.373, -4.998, 19.497], [-0.58, -1.275, 20.429], [-8.598, -8.656, 20.83], [-4.642, -4.889, 20.525], [-7.168, -2.577, 20.596], [-7.18, -9.722, 20.562], [-3.306, -6.063, 20.6], [-7.178, 0.046, 20.832], [-7.19, -7.604, 20.523], [-3.306, -3.687, 20.582], [-5.991, -1.289, 20.478], [-5.734, -8.645, 20.948], [-1.903, -4.876, 20.665], [-7.16, -4.902, 21.8], [-3.426, -1.391, 21.843], [-3.237, -8.411, 21.916], [-5.718, -0.198, 21.826], [-6.073, -7.21, 21.879], [-2.014, -3.535, 21.802], [-8.542, -2.318, 21.857], [-8.259, -10.005, 21.944], [-4.716, -6.063, 21.818], [-0.937, -0.352, 21.867], [-8.364, -7.303, 21.907], [-4.63, -3.688, 21.811], [-5.858, -2.489, 21.83], [-6.126, -10.07, 21.94], [-9.693, -6.197, 21.801], [-5.854, -1.286, 23.142], [-5.803, -8.602, 22.889], [-1.916, -4.881, 22.92], [-7.125, -2.544, 23.127], [-7.168, -9.739, 23.341], [-3.291, -6.106, 22.972], [-7.162, 0.058, 22.855], [-7.186, -7.502, 23.267], [-3.274, -3.678, 23.016], [-0.595, -1.279, 23.289], [-8.526, -8.643, 23.088], [-4.605, -4.881, 23.098]]}, "structure_relaxed_in_r2scan": {"lattice_angstrom": [[-7.738, 0.0, 0.0], [-3.869, -10.944, 0.0], [0.537, -2.113, 40.113]], "species": ["B", "B", "B", "B", "B", "B", "B", "B", "B", "B", "B", "B", "Sc", "Sc", "Sc", "B", "B", "B", "B", "B", "B", "B", "B", "B", "B", "B", "B", "B", "B", "B", "B", "B", "B", "B", "B", "B", "P", "Sc", "Sc", "Al", "P", "P", "Al", "Al", "P", "Al", "P", "Al", "P", "P", "Al", "Al", "P", "Al", "Al", "Al", "Al", "Al", "P", "P", "P", "P", "Al", "P", "Al", "P", "Al", "P", "Al", "P", "Al", "P", "Al", "P", "Al", "P", "Al", "P", "Al", "P", "Al", "P", "Al", "P", "Al", "P", "Al", "P", "Al", "P", "Al", "P", "Al", "P", "Al", "P", "Al", "P", "Al", "P", "Al", "P", "Al", "P", "Al", "P", "Al", "P", "Al", "P", "Al", "P", "Al", "P", "Al", "P", "Al", "P", "P", "P", "P", "Al", "P", "Al", "Al", "Al", "Al", "P", "P", "Al", "Al", "P", "P", "Al", "Sc", "Al", "P", "Al", "Al", "Sc", "Al", "P", "P", "B", "B", "B", "B", "B", "B", "B", "B", "B", "B", "B", "B", "B", "B", "B", "B", "B", "B", "B", "B", "B", "B", "B", "B", "Sc", "Sc", "Sc", "B", "B", "B", "B", "B", "B", "B", "B", "B", "B", "B", "B", "B", "B", "B", "B", "B", "B", "B", "B", "B", "B", "B", "B", "Sc", "Sc", "Sc", "B", "B", "B", "B", "B", "B", "B", "B", "B", "B", "B", "B", "B", "B", "B", "B", "B", "B", "B", "B", "B", "B", "B", "B", "B", "B", "B", "B", "B", "B", "B", "B", "B", "B", "B", "B", "Sc", "Sc", "Sc", "B", "B", "B", "B", "B", "B", "B", "B", "B", "B", "B", "B", "B", "B", "B", "B", "B", "B", "B", "B", "B", "B", "B", "B"], "cartesian_positions_angstrom": [[-5.06, -6.389, -16.101], [-1.242, -2.874, -16.01], [-3.853, -7.657, -16.05], [-8.849, -10.195, -15.859], [-3.772, -5.206, -16.024], [-3.702, -0.398, -16.006], [-6.282, -2.883, -15.854], [-7.656, -4.142, -15.635], [-7.649, -1.621, -15.68], [-7.581, -8.864, -15.47], [-10.192, -6.503, -15.728], [-6.127, -10.13, -15.493], [-11.369, -10.014, -14.907], [-3.804, -2.838, -15.047], [-7.523, -6.483, -14.544], [-1.464, -1.926, -14.605], [-4.961, -7.356, -14.678], [-4.89, -5.338, -14.652], [-2.721, -0.661, -14.572], [-4.82, -0.5, -14.598], [-9.218, -3.794, -14.558], [-6.187, -1.736, -14.545], [-2.814, -5.138, -14.604], [-6.18, -4.029, -14.513], [-8.737, -9.667, -14.218], [-3.224, -7.724, -14.508], [-6.163, -8.649, -14.424], [-9.882, -6.644, -13.97], [-7.707, -4.262, -13.777], [-7.723, -1.448, -13.74], [-6.016, -10.19, -13.575], [-9.842, -8.567, -13.541], [-3.874, -6.308, -13.518], [-3.706, -0.056, -13.242], [-6.795, -2.864, -13.152], [-8.595, -2.87, -13.19], [-0.574, 0.054, -12.57], [-9.694, -10.595, -12.198], [-9.357, -5.048, -12.329], [-5.959, -8.416, -11.893], [-3.859, -1.281, -11.628], [-4.083, -6.769, -11.613], [-9.755, -7.942, -11.477], [-6.031, -2.433, -11.257], [-7.672, -6.814, -11.508], [-1.597, -2.159, -11.289], [-5.73, -9.61, -9.79], [-0.052, -0.37, -9.957], [-9.764, -9.618, -9.721], [-1.926, -4.092, -9.74], [-3.833, 0.077, -9.655], [-3.938, -5.389, -9.685], [-5.812, -4.011, -9.548], [-7.658, -5.467, -9.588], [-5.792, -8.239, -7.836], [-9.709, -8.216, -7.777], [-1.905, -2.718, -7.741], [-5.819, -2.675, -7.634], [-3.884, -6.825, -7.791], [-3.854, -1.349, -7.752], [-7.741, -1.33, -7.727], [-7.747, -6.878, -7.718], [-7.743, -5.482, -5.799], [-9.676, -9.569, -5.824], [-3.872, -5.486, -5.818], [-5.799, -9.546, -5.834], [-3.852, 0.015, -5.81], [-5.803, -4.119, -5.773], [-0.012, 0.011, -5.803], [-1.941, -4.111, -5.818], [-5.804, -2.736, -3.869], [-7.738, -6.84, -3.869], [-1.935, -2.736, -3.869], [-3.869, -6.84, -3.869], [-5.804, -8.208, -3.869], [-3.869, -1.368, -3.869], [-9.673, -8.208, -3.869], [-7.738, -1.368, -3.869], [-3.869, 0.0, -1.935], [-5.804, -4.104, -1.935], [0.0, 0.0, -1.935], [-1.935, -4.104, -1.935], [-3.869, -5.472, -1.935], [-5.804, -9.576, -1.935], [-7.738, -5.472, -1.935], [-9.673, -9.576, -1.935], [-5.804, -8.208, 0.0], [-3.869, -1.368, 0.0], [-9.673, -8.208, 0.0], [-7.738, -1.368, 0.0], [-1.935, -2.736, 0.0], [-3.869, -6.84, 0.0], [-5.804, -2.736, 0.0], [-7.738, -6.84, 0.0], [-3.869, -5.472, 1.935], [-5.804, -9.576, 1.935], [-7.738, -5.472, 1.935], [-9.673, -9.576, 1.935], [0.0, 0.0, 1.935], [-1.935, -4.104, 1.935], [-3.869, 0.0, 1.935], [-5.804, -4.104, 1.935], [-1.935, -2.736, 3.869], [-3.869, -6.84, 3.869], [-5.804, -2.736, 3.869], [-7.738, -6.84, 3.869], [-9.673, -8.208, 3.869], [-7.738, -1.368, 3.869], [-5.804, -8.208, 3.869], [-3.869, -1.368, 3.869], [0.022, 0.02, 5.768], [-1.963, -4.109, 5.799], [-3.846, -0.02, 5.839], [-5.812, -4.118, 5.83], [-7.775, -5.47, 5.823], [-9.646, -9.576, 5.808], [-3.876, -5.487, 5.81], [-5.794, -9.562, 5.808], [-7.728, -1.462, 7.6], [-3.872, -6.789, 7.79], [-3.812, -1.421, 7.81], [-5.873, -8.083, 7.663], [-7.81, -6.757, 7.809], [-9.693, -8.191, 7.729], [-5.763, -2.767, 7.78], [-1.889, -2.832, 7.79], [-0.308, 0.011, 9.358], [-5.962, -9.481, 9.556], [-9.84, -9.761, 9.532], [-3.967, 0.025, 9.687], [-3.595, -5.386, 9.74], [-5.645, -4.025, 9.838], [-1.675, -3.982, 9.836], [-7.454, -5.706, 9.999], [-6.594, -1.476, 11.092], [-5.85, -7.632, 11.131], [-3.516, -7.01, 11.458], [-9.942, -8.99, 11.749], [-2.229, -2.595, 11.856], [-5.303, -10.518, 12.004], [-6.149, -4.227, 12.155], [-3.986, -0.729, 12.195], [-8.015, -5.728, 12.468], [-6.452, -8.591, 12.961], [-8.271, -1.456, 13.042], [-3.321, -5.942, 13.083], [-7.028, -0.052, 13.016], [-8.29, -8.667, 13.064], [-3.156, -4.05, 13.168], [-6.897, -2.535, 13.242], [-4.657, -4.957, 13.52], [-7.335, -10.052, 13.511], [-5.694, -1.169, 13.373], [-7.37, -7.226, 13.592], [-9.549, -5.175, 13.601], [-0.549, -0.027, 14.359], [-5.768, -9.684, 14.338], [-5.756, -7.624, 14.387], [-4.368, -6.439, 14.451], [-8.396, -2.548, 14.474], [-1.928, -3.722, 14.516], [-10.091, -6.542, 14.518], [-5.678, -2.51, 14.529], [-9.95, -10.82, 14.518], [-8.784, -7.749, 14.51], [-4.392, -3.64, 14.55], [-8.701, -9.625, 14.514], [-3.351, -8.706, 14.917], [-6.989, -4.745, 14.679], [-3.131, -1.513, 14.705], [-1.863, -5.112, 15.557], [-7.204, -7.382, 15.514], [-5.791, -1.245, 15.704], [-7.188, -9.913, 15.573], [-5.856, -8.672, 15.75], [-7.091, -2.516, 15.711], [-7.178, -0.106, 15.832], [-3.196, -3.87, 15.81], [-4.619, -5.025, 15.609], [-0.709, -1.312, 15.729], [-3.322, -6.166, 15.923], [-8.5, -8.668, 15.908], [-4.518, -1.323, 16.827], [-4.589, -8.656, 16.919], [-8.379, -5.025, 16.792], [-3.24, -2.634, 16.986], [-11.054, -9.891, 17.073], [-7.135, -6.245, 16.787], [-3.257, -0.114, 16.835], [-3.319, -7.363, 17.151], [-7.123, -3.719, 16.897], [-1.93, -1.319, 16.942], [-9.736, -8.664, 17.051], [-5.82, -5.022, 16.92], [-3.138, -4.921, 18.239], [-7.158, -1.403, 18.081], [-7.226, -8.658, 18.078], [-2.058, 0.042, 18.149], [-9.668, -7.379, 18.24], [-5.84, -3.685, 18.1], [-4.608, -2.494, 18.139], [-4.699, -9.683, 18.304], [-8.396, -6.216, 18.11], [-4.561, -0.145, 18.152], [-4.741, -7.636, 18.287], [-8.447, -3.82, 18.105], [-1.922, -2.614, 18.15], [-9.744, -9.964, 18.265], [-5.952, -6.41, 18.101], [-1.885, -1.291, 19.303], [-9.684, -8.65, 19.457], [-5.75, -5.041, 19.196], [-3.233, -2.524, 19.358], [-11.003, -9.867, 19.528], [-7.132, -6.24, 19.395], [-3.264, -0.11, 19.431], [-3.264, -7.387, 19.391], [-7.107, -3.798, 19.357], [-4.55, -1.335, 19.467], [-4.51, -8.639, 19.696], [-8.384, -5.006, 19.42], [-0.606, -1.326, 20.443], [-8.442, -8.652, 20.635], [-4.506, -4.973, 20.361], [-7.116, -2.577, 20.55], [-7.116, -9.775, 20.564], [-3.232, -6.202, 20.59], [-7.114, -0.055, 20.792], [-7.13, -7.514, 20.544], [-3.236, -3.733, 20.528], [-5.806, -1.366, 20.626], [-5.696, -8.645, 20.955], [-1.896, -4.956, 20.551], [-7.219, -4.95, 21.803], [-3.354, -1.391, 21.744], [-3.055, -8.566, 21.868], [-5.712, -0.105, 21.85], [-6.014, -7.19, 21.865], [-1.939, -3.637, 21.737], [-8.477, -2.396, 21.842], [-8.299, -9.902, 21.91], [-4.717, -5.973, 21.743], [-0.882, -0.382, 21.87], [-8.357, -7.395, 21.885], [-4.653, -3.902, 21.724], [-5.888, -2.695, 21.828], [-6.028, -10.082, 21.937], [-9.631, -6.236, 21.754], [-5.745, -1.357, 23.051], [-5.739, -8.602, 22.862], [-1.897, -4.937, 22.921], [-7.085, -2.583, 23.145], [-7.129, -9.814, 23.302], [-3.231, -6.162, 22.889], [-7.122, -0.043, 22.897], [-7.128, -7.468, 23.237], [-3.211, -3.725, 22.932], [-0.599, -1.36, 23.266], [-8.422, -8.644, 23.192], [-4.528, -4.937, 23.09]]}}, {"contact_face": "(100)", "contact_strains_percent": [4.6, -1.4], "area_angstrom2": 84.7, "formula": "Al51B140P52Sc13", "electron_barrier_eV": 0.23, "hole_barrier_eV": 2.03, "interface_energy_J_per_m2": 1.72, "depth_of_the_deepest_atom_whose_bonding_differs_from_the_bulks_angstrom": 4.0, "k_mesh": [6, 2, 1], "largest_force_eV_per_angstrom": 0.094, "relaxation_settled": true, "thickest_mixed_layer_angstrom": 0.0, "contact_atoms": 153, "contact_atoms_over_3.6_angstrom_from_the_semiconductors": 102, "structure_from_the_learned_potential": {"lattice_angstrom": [[0.0, 5.472, 0.0], [-15.477, 0.0, 0.0], [-4.702, 2.602, 39.851]], "species": ["B", "B", "B", "B", "B", "B", "B", "B", "B", "B", "B", "B", "Sc", "Sc", "Sc", "B", "B", "B", "B", "B", "B", "B", "B", "B", "B", "B", "B", "B", "B", "B", "B", "B", "B", "B", "B", "B", "Sc", "P", "Al", "Al", "Al", "Al", "P", "P", "P", "Al", "P", "P", "P", "Al", "P", "Al", "Al", "Al", "Al", "P", "Al", "Al", "P", "P", "P", "Al", "P", "Al", "P", "Al", "P", "Al", "P", "Al", "P", "Al", "P", "Al", "P", "Al", "P", "Al", "P", "Al", "P", "Al", "P", "Al", "P", "Al", "P", "Al", "P", "Al", "P", "Al", "P", "Al", "P", "Al", "P", "Al", "P", "Al", "P", "Al", "P", "Al", "P", "Al", "P", "Al", "P", "Al", "P", "Al", "P", "Al", "P", "Al", "P", "P", "P", "Al", "Al", "Al", "Al", "P", "P", "Al", "Al", "P", "P", "P", "Al", "Al", "P", "P", "P", "Al", "Al", "Al", "P", "P", "B", "B", "B", "B", "B", "B", "B", "B", "B", "B", "B", "B", "B", "B", "B", "B", "B", "B", "B", "B", "B", "B", "B", "Sc", "Sc", "Sc", "B", "B", "B", "B", "B", "B", "B", "B", "B", "B", "B", "B", "B", "B", "B", "B", "B", "B", "B", "B", "B", "B", "B", "B", "Sc", "Sc", "Sc", "B", "B", "B", "B", "B", "B", "B", "B", "B", "B", "B", "B", "B", "B", "B", "B", "B", "B", "B", "B", "B", "B", "B", "B", "B", "B", "B", "B", "B", "B", "B", "B", "B", "B", "B", "B", "Sc", "Sc", "Sc", "B", "B", "B", "B", "B", "B", "B", "B", "B", "B", "B", "B", "B", "B", "B", "B", "B", "B", "B", "B", "B", "B", "B", "B"], "cartesian_positions_angstrom": [[-1.569, 1.283, -15.925], [-13.572, 1.297, -15.868], [-3.307, 1.338, -15.769], [-11.798, 1.354, -15.616], [-8.411, 1.52, -15.727], [-6.603, 1.586, -15.543], [-8.439, 5.149, -15.819], [-6.666, 5.205, -15.823], [-11.894, 4.94, -15.7], [-3.216, 4.951, -15.673], [-13.681, 4.954, -15.632], [-1.417, 4.934, -15.592], [-15.293, 3.101, -14.829], [-10.156, 3.225, -14.749], [-4.869, 3.246, -14.688], [-2.236, 2.109, -14.559], [-12.941, 2.14, -14.487], [-9.183, 0.395, -14.439], [-7.623, 2.676, -14.496], [-2.307, 3.849, -14.486], [-12.835, 3.9, -14.446], [-7.527, 4.41, -14.536], [-14.394, 0.848, -14.418], [-0.806, 0.848, -14.436], [-4.044, 0.436, -14.402], [-11.019, 0.272, -14.386], [-5.867, 0.391, -14.383], [-1.358, 4.924, -13.503], [-13.831, 4.965, -13.434], [-6.645, 1.668, -13.447], [-8.434, 1.66, -13.344], [-3.109, 4.885, -13.28], [-2.263, 0.948, -13.226], [-12.108, 4.952, -13.155], [-13.098, 1.01, -13.128], [-7.493, 5.582, -13.198], [-9.954, 5.733, -12.207], [-15.336, 4.199, -12.156], [-13.47, 2.408, -11.654], [-5.884, 2.722, -11.74], [-2.125, 2.327, -11.68], [-9.327, 2.884, -11.645], [-3.811, 4.005, -11.666], [-11.617, 3.954, -11.492], [-7.576, 4.481, -11.535], [-15.464, 5.355, -9.858], [-9.702, 1.44, -9.72], [-5.73, 1.47, -9.703], [-13.612, 1.317, -9.59], [-3.863, 5.435, -9.725], [-1.878, 1.268, -9.628], [-11.677, 5.463, -9.584], [-7.676, 5.64, -9.521], [-1.922, 2.698, -7.735], [-13.573, 2.711, -7.692], [-0.003, 4.075, -7.833], [-9.678, 2.777, -7.718], [-5.758, 2.767, -7.726], [-3.838, 4.112, -7.758], [-11.621, 4.09, -7.695], [-7.724, 4.114, -7.731], [-11.608, 0.013, -5.769], [-13.553, 1.348, -5.786], [-7.727, 0.005, -5.779], [-9.666, 1.368, -5.826], [-3.858, -0.001, -5.798], [-5.795, 1.369, -5.82], [-0.009, -0.028, -5.832], [-1.925, 1.36, -5.8], [-9.673, 2.736, -3.869], [-11.608, 4.104, -3.869], [-5.804, 2.736, -3.869], [-7.738, 4.104, -3.869], [-1.935, 2.736, -3.869], [-3.869, 4.104, -3.869], [-13.542, 2.736, -3.869], [0.0, 4.104, -3.869], [-7.738, 0.0, -1.935], [-9.673, 1.368, -1.935], [-3.869, 0.0, -1.935], [-5.804, 1.368, -1.935], [0.0, 0.0, -1.935], [-1.935, 1.368, -1.935], [-11.608, 0.0, -1.935], [-13.542, 1.368, -1.935], [-5.804, 2.736, 0.0], [-7.738, 4.104, 0.0], [-1.935, 2.736, 0.0], [-3.869, 4.104, 0.0], [-13.542, 2.736, 0.0], [0.0, 4.104, 0.0], [-9.673, 2.736, 0.0], [-11.608, 4.104, 0.0], [-3.869, 0.0, 1.935], [-5.804, 1.368, 1.935], [0.0, 0.0, 1.935], [-1.935, 1.368, 1.935], [-11.608, 0.0, 1.935], [-13.542, 1.368, 1.935], [-7.738, 0.0, 1.935], [-9.673, 1.368, 1.935], [-1.935, 2.736, 3.869], [-3.869, 4.104, 3.869], [-13.542, 2.736, 3.869], [0.0, 4.104, 3.869], [-9.673, 2.736, 3.869], [-11.608, 4.104, 3.869], [-5.804, 2.736, 3.869], [-7.738, 4.104, 3.869], [0.003, 0.007, 5.765], [-1.938, 1.348, 5.786], [-11.627, -0.03, 5.87], [-13.515, 1.364, 5.783], [-7.726, -0.03, 5.871], [-9.676, 1.342, 5.85], [-3.881, 0.006, 5.765], [-5.838, 1.364, 5.785], [-15.458, 4.044, 7.614], [-3.901, 4.044, 7.615], [-9.682, 2.97, 7.518], [-1.941, 2.725, 7.706], [-13.497, 2.728, 7.707], [-5.864, 2.727, 7.711], [-11.595, 4.168, 7.968], [-7.766, 4.168, 7.97], [-3.86, 5.432, 9.491], [-0.026, 5.429, 9.492], [-13.492, 1.26, 9.512], [-5.872, 1.257, 9.514], [-1.941, 1.328, 9.607], [-11.603, 5.451, 10.14], [-7.768, 5.451, 10.14], [-9.684, 1.134, 10.945], [-3.734, 4.003, 11.301], [-0.149, 4.004, 11.308], [-5.552, 2.473, 11.461], [-13.808, 2.471, 11.461], [-1.942, 2.359, 11.748], [-12.214, 4.177, 12.188], [-7.158, 4.177, 12.187], [-15.317, 5.14, 12.861], [-4.043, 5.139, 12.852], [-9.683, 0.706, 12.948], [-5.159, 1.121, 12.964], [-14.206, 1.123, 12.961], [-0.405, 1.28, 13.394], [-3.479, 1.282, 13.362], [-8.742, 4.682, 13.379], [-10.629, 4.681, 13.371], [-5.721, 4.959, 13.369], [-13.644, 4.968, 13.376], [-11.17, 0.69, 14.219], [-8.189, 0.691, 14.226], [-2.826, 5.388, 14.23], [-1.034, 5.355, 14.245], [-4.482, 4.012, 14.266], [-14.895, 4.03, 14.287], [-6.356, 0.753, 14.298], [-13.001, 0.763, 14.295], [-9.692, 3.631, 14.344], [-14.761, 2.21, 14.306], [-4.591, 2.196, 14.306], [-9.679, 1.895, 14.343], [-1.971, 2.998, 14.562], [-12.216, 2.974, 14.627], [-7.131, 2.96, 14.598], [-8.765, 4.785, 15.38], [-10.584, 4.796, 15.427], [-13.792, 4.921, 15.372], [-5.563, 4.896, 15.357], [-3.583, 1.236, 15.42], [-0.309, 1.245, 15.385], [-3.759, 4.902, 15.604], [-0.113, 4.916, 15.656], [-13.983, 1.271, 15.657], [-5.36, 1.242, 15.662], [-8.836, 1.181, 15.726], [-10.531, 1.189, 15.714], [-7.992, 3.931, 16.688], [-2.846, 4.022, 16.742], [-13.098, 3.985, 16.678], [-6.279, 3.946, 16.641], [-1.018, 4.036, 16.844], [-11.375, 3.953, 16.762], [-7.97, 2.09, 16.874], [-2.824, 2.181, 16.726], [-13.178, 2.143, 16.89], [-6.139, 2.108, 16.915], [-1.07, 2.162, 16.693], [-11.388, 2.102, 16.838], [-4.502, 0.308, 17.997], [-14.889, 0.417, 17.93], [-9.66, 0.248, 17.98], [-8.848, 3.172, 18.006], [-3.682, 3.185, 18.013], [-13.99, 3.233, 18.013], [-5.366, 3.29, 18.0], [-0.176, 2.988, 17.99], [-10.509, 3.056, 18.029], [-7.082, 1.094, 18.012], [-1.935, 1.252, 17.977], [-12.236, 1.181, 18.06], [-7.076, 4.803, 18.0], [-2.026, 4.948, 17.999], [-12.352, 4.881, 18.015], [-6.175, 2.099, 19.111], [-1.158, 2.286, 19.316], [-11.52, 2.307, 19.382], [-8.025, 2.083, 19.131], [-2.879, 2.117, 19.178], [-13.257, 2.072, 19.138], [-6.249, 3.925, 19.344], [-0.952, 4.11, 19.087], [-11.3, 4.088, 19.197], [-7.958, 3.927, 19.338], [-2.691, 3.896, 19.348], [-13.004, 3.835, 19.401], [-5.349, 1.174, 20.287], [-0.348, 1.337, 20.508], [-10.652, 1.383, 20.56], [-3.634, 1.165, 20.367], [-14.102, 1.126, 20.328], [-8.906, 1.211, 20.326], [-5.421, 4.832, 20.518], [-0.085, 5.06, 20.267], [-10.474, 5.043, 20.367], [-3.582, 4.783, 20.524], [-13.863, 4.803, 20.562], [-8.733, 4.883, 20.538], [-1.996, 2.939, 21.754], [-12.242, 3.17, 21.766], [-7.103, 3.03, 21.655], [-6.238, 0.554, 21.639], [-1.076, 0.173, 21.663], [-11.42, 0.296, 21.709], [-2.736, 0.354, 21.657], [-13.081, 0.418, 21.674], [-7.925, 0.534, 21.657], [-4.548, 3.803, 21.626], [-14.987, 4.002, 21.666], [-9.745, 4.025, 21.691], [-4.598, 2.044, 21.647], [-14.879, 2.226, 21.659], [-9.591, 2.24, 21.669], [-3.621, 4.782, 22.769], [-13.963, 4.944, 22.872], [-8.748, 4.898, 22.847], [-5.45, 4.807, 22.736], [-0.234, 4.867, 23.005], [-10.496, 5.028, 23.016], [-3.627, 1.178, 22.934], [-13.971, 1.343, 22.883], [-8.81, 1.259, 22.971], [-5.342, 1.164, 22.997], [-0.275, 1.232, 22.889], [-10.569, 1.384, 22.841]]}, "structure_relaxed_in_r2scan": {"lattice_angstrom": [[0.0, 5.472, 0.0], [-15.477, 0.0, 0.0], [-4.798, 2.626, 39.834]], "species": ["B", "B", "B", "B", "B", "B", "B", "B", "B", "B", "B", "B", "Sc", "Sc", "Sc", "B", "B", "B", "B", "B", "B", "B", "B", "B", "B", "B", "B", "B", "B", "B", "B", "B", "B", "B", "B", "B", "Sc", "P", "Al", "Al", "Al", "Al", "P", "P", "P", "Al", "P", "P", "P", "Al", "P", "Al", "Al", "Al", "Al", "P", "Al", "Al", "P", "P", "P", "Al", "P", "Al", "P", "Al", "P", "Al", "P", "Al", "P", "Al", "P", "Al", "P", "Al", "P", "Al", "P", "Al", "P", "Al", "P", "Al", "P", "Al", "P", "Al", "P", "Al", "P", "Al", "P", "Al", "P", "Al", "P", "Al", "P", "Al", "P", "Al", "P", "Al", "P", "Al", "P", "Al", "P", "Al", "P", "Al", "P", "Al", "P", "Al", "P", "P", "P", "Al", "Al", "Al", "Al", "P", "P", "Al", "Al", "P", "P", "P", "Al", "Al", "P", "P", "P", "Al", "Al", "Al", "P", "P", "B", "B", "B", "B", "B", "B", "B", "B", "B", "B", "B", "B", "B", "B", "B", "B", "B", "B", "B", "B", "B", "B", "B", "Sc", "Sc", "Sc", "B", "B", "B", "B", "B", "B", "B", "B", "B", "B", "B", "B", "B", "B", "B", "B", "B", "B", "B", "B", "B", "B", "B", "B", "Sc", "Sc", "Sc", "B", "B", "B", "B", "B", "B", "B", "B", "B", "B", "B", "B", "B", "B", "B", "B", "B", "B", "B", "B", "B", "B", "B", "B", "B", "B", "B", "B", "B", "B", "B", "B", "B", "B", "B", "B", "Sc", "Sc", "Sc", "B", "B", "B", "B", "B", "B", "B", "B", "B", "B", "B", "B", "B", "B", "B", "B", "B", "B", "B", "B", "B", "B", "B", "B"], "cartesian_positions_angstrom": [[-1.463, 1.298, -15.895], [-13.441, 1.342, -15.856], [-3.217, 1.379, -15.684], [-11.66, 1.348, -15.536], [-8.324, 1.49, -15.715], [-6.524, 1.548, -15.575], [-8.279, 5.143, -15.923], [-6.51, 5.136, -15.817], [-11.726, 4.915, -15.644], [-3.092, 4.984, -15.71], [-13.53, 4.988, -15.615], [-1.322, 4.958, -15.592], [-15.184, 3.13, -14.81], [-9.999, 3.202, -14.769], [-4.841, 3.321, -14.735], [-2.106, 2.134, -14.527], [-12.835, 2.148, -14.43], [-8.962, 0.218, -14.44], [-7.537, 2.625, -14.554], [-2.206, 3.88, -14.49], [-12.716, 3.901, -14.438], [-7.521, 4.37, -14.596], [-14.328, 0.878, -14.428], [-0.71, 0.84, -14.409], [-3.967, 0.392, -14.386], [-10.788, 0.226, -14.377], [-5.745, 0.392, -14.409], [-1.265, 4.94, -13.45], [-13.623, 5.04, -13.6], [-6.54, 1.655, -13.482], [-8.321, 1.62, -13.381], [-3.022, 4.902, -13.245], [-2.15, 0.961, -13.193], [-11.982, 5.099, -13.146], [-13.134, 1.047, -13.085], [-7.416, 5.529, -13.257], [-9.87, 5.685, -12.225], [-15.585, 3.993, -11.948], [-13.521, 2.486, -11.635], [-5.82, 2.72, -11.75], [-1.983, 2.397, -11.633], [-9.307, 2.89, -11.78], [-3.764, 3.991, -11.664], [-11.625, 4.0, -11.471], [-7.52, 4.447, -11.578], [-15.494, 5.333, -9.832], [-9.688, 1.455, -9.757], [-5.733, 1.458, -9.714], [-13.633, 1.332, -9.594], [-3.863, 5.417, -9.734], [-1.908, 1.249, -9.602], [-11.682, 5.492, -9.611], [-7.684, 5.631, -9.579], [-1.93, 2.689, -7.734], [-13.577, 2.714, -7.699], [-0.013, 4.073, -7.795], [-9.685, 2.776, -7.761], [-5.772, 2.762, -7.747], [-3.849, 4.101, -7.75], [-11.629, 4.101, -7.71], [-7.733, 4.121, -7.756], [-11.605, 0.009, -5.791], [-13.55, 1.35, -5.778], [-7.737, 0.002, -5.805], [-9.669, 1.38, -5.831], [-3.868, -0.003, -5.813], [-5.806, 1.374, -5.817], [-0.012, -0.021, -5.837], [-1.936, 1.359, -5.784], [-9.673, 2.736, -3.869], [-11.608, 4.104, -3.869], [-5.804, 2.736, -3.869], [-7.738, 4.104, -3.869], [-1.935, 2.736, -3.869], [-3.869, 4.104, -3.869], [-13.542, 2.736, -3.869], [0.0, 4.104, -3.869], [-7.738, 0.0, -1.935], [-9.673, 1.368, -1.935], [-3.869, 0.0, -1.935], [-5.804, 1.368, -1.935], [0.0, 0.0, -1.935], [-1.935, 1.368, -1.935], [-11.608, 0.0, -1.935], [-13.542, 1.368, -1.935], [-5.804, 2.736, 0.0], [-7.738, 4.104, 0.0], [-1.935, 2.736, 0.0], [-3.869, 4.104, 0.0], [-13.542, 2.736, 0.0], [0.0, 4.104, 0.0], [-9.673, 2.736, 0.0], [-11.608, 4.104, 0.0], [-3.869, 0.0, 1.935], [-5.804, 1.368, 1.935], [0.0, 0.0, 1.935], [-1.935, 1.368, 1.935], [-11.608, 0.0, 1.935], [-13.542, 1.368, 1.935], [-7.738, 0.0, 1.935], [-9.673, 1.368, 1.935], [-1.935, 2.736, 3.869], [-3.869, 4.104, 3.869], [-13.542, 2.736, 3.869], [0.0, 4.104, 3.869], [-9.673, 2.736, 3.869], [-11.608, 4.104, 3.869], [-5.804, 2.736, 3.869], [-7.738, 4.104, 3.869], [0.007, 0.011, 5.774], [-1.934, 1.357, 5.788], [-11.612, -0.025, 5.874], [-13.51, 1.367, 5.782], [-7.732, -0.027, 5.876], [-9.671, 1.359, 5.861], [-3.874, 0.011, 5.773], [-5.835, 1.365, 5.78], [-15.454, 4.05, 7.62], [-3.897, 4.049, 7.618], [-9.668, 2.942, 7.59], [-1.936, 2.727, 7.726], [-13.489, 2.74, 7.705], [-5.858, 2.736, 7.704], [-11.582, 4.174, 7.954], [-7.756, 4.179, 7.96], [-3.859, 5.431, 9.506], [-0.01, 5.429, 9.511], [-13.489, 1.274, 9.504], [-5.866, 1.265, 9.501], [-1.934, 1.316, 9.607], [-11.605, 5.455, 10.115], [-7.76, 5.461, 10.12], [-9.689, 1.136, 10.933], [-3.723, 3.994, 11.302], [-0.141, 3.998, 11.314], [-5.59, 2.495, 11.448], [-13.751, 2.499, 11.457], [-1.927, 2.32, 11.775], [-12.19, 4.225, 12.164], [-7.148, 4.227, 12.158], [-15.31, 5.156, 12.853], [-4.022, 5.151, 12.842], [-9.669, 0.739, 12.956], [-5.145, 1.136, 12.946], [-14.185, 1.142, 12.962], [-0.412, 1.303, 13.352], [-3.443, 1.302, 13.348], [-8.733, 4.701, 13.357], [-10.602, 4.7, 13.356], [-5.7, 4.983, 13.344], [-13.632, 4.984, 13.357], [-11.155, 0.699, 14.239], [-8.174, 0.7, 14.23], [-2.824, 5.373, 14.217], [-1.015, 5.36, 14.236], [-4.449, 4.036, 14.255], [-14.902, 4.051, 14.275], [-6.35, 0.725, 14.31], [-12.966, 0.715, 14.312], [-9.67, 3.648, 14.355], [-14.792, 2.228, 14.292], [-4.562, 2.21, 14.285], [-9.667, 1.897, 14.36], [-1.936, 2.99, 14.528], [-12.236, 2.978, 14.624], [-7.094, 2.977, 14.605], [-8.743, 4.798, 15.356], [-10.582, 4.803, 15.376], [-13.815, 4.935, 15.392], [-5.509, 4.927, 15.384], [-3.576, 1.229, 15.382], [-0.276, 1.236, 15.395], [-3.714, 4.888, 15.611], [-0.127, 4.907, 15.657], [-13.943, 1.324, 15.597], [-5.375, 1.306, 15.616], [-8.817, 1.189, 15.732], [-10.506, 1.189, 15.747], [-7.945, 3.966, 16.655], [-2.838, 4.003, 16.759], [-13.105, 4.006, 16.687], [-6.222, 3.997, 16.669], [-0.993, 4.024, 16.837], [-11.379, 3.993, 16.694], [-7.962, 2.133, 16.855], [-2.796, 2.166, 16.659], [-13.141, 2.184, 16.794], [-6.156, 2.159, 16.841], [-1.058, 2.148, 16.677], [-11.355, 2.13, 16.886], [-4.501, 0.35, 17.997], [-14.828, 0.408, 18.024], [-9.668, 0.302, 18.07], [-8.818, 3.235, 17.99], [-3.666, 3.063, 17.98], [-13.973, 3.113, 18.01], [-5.319, 3.2, 17.984], [-0.147, 2.982, 17.97], [-10.476, 3.215, 17.993], [-7.065, 1.181, 18.01], [-1.965, 1.256, 17.943], [-12.331, 1.235, 18.052], [-7.093, 4.871, 17.971], [-1.986, 4.952, 17.978], [-12.295, 4.918, 17.983], [-6.172, 2.145, 19.171], [-1.071, 2.188, 19.223], [-11.341, 2.195, 19.197], [-7.969, 2.17, 19.172], [-2.806, 2.158, 19.225], [-13.121, 2.19, 19.314], [-6.208, 3.975, 19.287], [-0.998, 4.037, 19.112], [-11.359, 4.045, 19.251], [-7.936, 4.0, 19.296], [-2.762, 3.969, 19.255], [-13.108, 3.992, 19.299], [-5.345, 1.228, 20.332], [-0.236, 1.273, 20.375], [-10.534, 1.311, 20.406], [-3.62, 1.219, 20.367], [-13.934, 1.312, 20.517], [-8.784, 1.297, 20.374], [-5.381, 4.873, 20.457], [-0.195, 4.955, 20.31], [-10.51, 4.96, 20.395], [-3.587, 4.857, 20.446], [-13.937, 4.907, 20.452], [-8.755, 4.933, 20.454], [-1.94, 3.003, 21.707], [-12.258, 3.172, 21.65], [-7.082, 3.069, 21.632], [-6.228, 0.471, 21.641], [-1.064, 0.3, 21.65], [-11.378, 0.338, 21.67], [-2.725, 0.414, 21.638], [-13.037, 0.308, 21.661], [-7.886, 0.428, 21.655], [-4.495, 3.89, 21.618], [-14.978, 4.021, 21.661], [-9.698, 4.041, 21.692], [-4.511, 2.112, 21.659], [-14.983, 2.225, 21.652], [-9.636, 2.251, 21.639], [-3.582, 4.85, 22.784], [-13.969, 4.936, 22.891], [-8.765, 4.934, 22.915], [-5.407, 4.842, 22.78], [-0.245, 4.888, 22.995], [-10.498, 5.01, 22.991], [-3.614, 1.226, 22.952], [-13.925, 1.358, 22.764], [-8.742, 1.31, 22.903], [-5.338, 1.221, 22.968], [-0.239, 1.232, 22.938], [-10.513, 1.359, 22.868]]}}, {"contact_face": "(110)", "contact_strains_percent": [4.6, 4.6], "area_angstrom2": 42.3, "formula": "Al28B60P28Sc6", "electron_barrier_eV": 0.23, "hole_barrier_eV": 2.03, "interface_energy_J_per_m2": 1.48, "k_mesh": [6, 4, 1], "largest_force_eV_per_angstrom": 0.065, "relaxation_settled": true, "thickest_mixed_layer_angstrom": 0.0, "contact_atoms": 66, "contact_atoms_over_3.6_angstrom_from_the_semiconductors": 40, "structure_from_the_learned_potential": {"lattice_angstrom": [[0.0, 5.472, 0.0], [-7.738, 0.0, 0.0], [-1.966, -0.026, 40.11]], "species": ["B", "B", "Sc", "B", "B", "B", "B", "B", "B", "B", "B", "B", "B", "Sc", "B", "P", "P", "Al", "Al", "Al", "Al", "P", "P", "P", "P", "Al", "Al", "Al", "Al", "P", "P", "Al", "P", "Al", "P", "Al", "P", "Al", "P", "Al", "P", "Al", "P", "Al", "P", "Al", "P", "Al", "P", "Al", "P", "Al", "P", "Al", "P", "Al", "P", "Al", "P", "P", "Al", "Al", "P", "Al", "P", "P", "Al", "Al", "Al", "P", "P", "B", "Sc", "B", "B", "B", "B", "B", "B", "B", "B", "B", "B", "Sc", "B", "B", "B", "B", "B", "B", "B", "B", "B", "B", "B", "B", "Sc", "B", "B", "B", "B", "B", "B", "B", "B", "B", "B", "B", "B", "Sc", "B", "B", "B", "B", "B", "B", "B", "B", "B", "B", "B", "B"], "cartesian_positions_angstrom": [[-5.788, 5.309, -17.271], [-5.79, 3.498, -17.303], [-1.931, 1.67, -17.224], [-4.491, 0.803, -16.324], [-7.031, 2.668, -16.191], [-1.919, 4.572, -16.276], [-7.088, 0.808, -16.33], [-4.544, 2.665, -16.194], [-3.298, 5.367, -15.436], [-0.519, 3.625, -15.35], [-0.542, 5.368, -15.437], [-5.789, 1.678, -15.385], [-3.318, 3.624, -15.356], [-5.787, 4.459, -15.044], [-1.92, 0.729, -14.536], [-1.92, 2.689, -14.292], [-5.791, 1.247, -13.458], [-3.639, 5.469, -13.354], [-0.202, 5.466, -13.354], [-1.925, 2.773, -11.794], [-5.793, 2.711, -11.559], [-7.728, 4.072, -11.515], [-3.858, 4.073, -11.515], [-1.926, 1.374, -9.805], [-5.795, 1.362, -9.643], [-0.001, 5.483, -9.614], [-3.852, 5.484, -9.614], [-1.928, 2.726, -7.797], [-5.797, 2.753, -7.71], [-0.001, 4.103, -7.717], [-3.853, 4.103, -7.718], [-3.856, 0.007, -5.785], [-5.8, 1.362, -5.806], [-0.006, 0.007, -5.785], [-1.93, 1.38, -5.84], [-1.935, 2.736, -3.869], [-3.869, 4.104, -3.869], [-5.804, 2.736, -3.869], [0.0, 4.104, -3.869], [0.0, 0.0, -1.935], [-1.935, 1.368, -1.935], [-3.869, 0.0, -1.935], [-5.804, 1.368, -1.935], [-5.804, 2.736, 0.0], [0.0, 4.104, 0.0], [-1.935, 2.736, 0.0], [-3.869, 4.104, 0.0], [-3.869, 0.0, 1.935], [-5.804, 1.368, 1.935], [0.0, 0.0, 1.935], [-1.935, 1.368, 1.935], [-1.935, 2.736, 3.869], [-3.869, 4.104, 3.869], [-5.804, 2.736, 3.869], [0.0, 4.104, 3.869], [-0.004, -0.034, 5.842], [-1.926, 1.35, 5.788], [-3.874, 0.007, 5.782], [-5.82, 1.35, 5.789], [-3.877, 4.078, 7.709], [-5.823, 2.729, 7.686], [-1.931, 2.732, 7.682], [-0.007, 4.094, 7.861], [-3.878, 5.428, 9.623], [-5.814, 1.314, 9.582], [-1.94, 1.313, 9.574], [-0.008, 5.485, 9.856], [-1.734, 2.7, 11.417], [-6.037, 2.718, 11.414], [-3.884, 3.96, 11.52], [-7.751, 5.398, 12.354], [-7.758, 3.434, 12.604], [-3.89, 1.695, 13.103], [-6.357, 0.862, 13.417], [-3.885, 4.394, 13.446], [-1.399, 2.606, 13.497], [-1.417, 0.864, 13.411], [-6.368, 2.602, 13.493], [-5.135, 5.374, 14.256], [-2.589, 3.516, 14.39], [-7.755, 1.824, 14.336], [-2.638, 5.376, 14.254], [-5.179, 3.512, 14.385], [-7.752, 4.395, 15.286], [-3.884, 0.737, 15.358], [-3.884, 2.547, 15.33], [-5.304, 5.253, 16.027], [-2.618, 3.445, 16.188], [-7.754, 1.869, 16.043], [-2.459, 5.247, 16.022], [-5.152, 3.449, 16.182], [-6.587, 0.722, 16.82], [-1.394, 2.534, 17.028], [-3.885, 4.505, 16.94], [-1.177, 0.716, 16.815], [-6.38, 2.546, 17.017], [-3.895, 1.699, 17.802], [-7.754, 3.539, 17.75], [-7.752, 5.338, 17.865], [-1.21, 2.699, 18.78], [-6.37, 0.872, 18.588], [-3.885, 4.337, 18.626], [-6.552, 2.694, 18.771], [-1.405, 0.882, 18.577], [-2.491, 3.616, 19.596], [-5.092, 5.426, 19.399], [-7.753, 1.602, 19.547], [-5.271, 3.608, 19.585], [-2.682, 5.431, 19.393], [-7.735, 4.449, 20.362], [-3.883, 0.801, 20.41], [-3.885, 2.601, 20.296], [-5.256, 5.28, 21.154], [-2.729, 3.447, 21.357], [-7.756, 1.769, 21.234], [-2.506, 5.267, 21.145], [-5.048, 3.453, 21.351], [-6.482, 0.713, 21.99], [-1.445, 2.505, 22.152], [-3.885, 4.6, 22.128], [-1.285, 0.707, 21.984], [-6.334, 2.516, 22.145]]}, "structure_relaxed_in_r2scan": {"lattice_angstrom": [[0.0, 5.472, 0.0], [-7.738, 0.0, 0.0], [-1.945, -0.005, 40.061]], "species": ["B", "B", "Sc", "B", "B", "B", "B", "B", "B", "B", "B", "B", "B", "Sc", "B", "P", "P", "Al", "Al", "Al", "Al", "P", "P", "P", "P", "Al", "Al", "Al", "Al", "P", "P", "Al", "P", "Al", "P", "Al", "P", "Al", "P", "Al", "P", "Al", "P", "Al", "P", "Al", "P", "Al", "P", "Al", "P", "Al", "P", "Al", "P", "Al", "P", "Al", "P", "P", "Al", "Al", "P", "Al", "P", "P", "Al", "Al", "Al", "P", "P", "B", "Sc", "B", "B", "B", "B", "B", "B", "B", "B", "B", "B", "Sc", "B", "B", "B", "B", "B", "B", "B", "B", "B", "B", "B", "B", "Sc", "B", "B", "B", "B", "B", "B", "B", "B", "B", "B", "B", "B", "Sc", "B", "B", "B", "B", "B", "B", "B", "B", "B", "B", "B", "B"], "cartesian_positions_angstrom": [[-5.799, 5.353, -17.309], [-5.801, 3.507, -17.304], [-1.94, 1.632, -17.204], [-4.497, 0.794, -16.308], [-7.068, 2.659, -16.207], [-1.932, 4.431, -16.285], [-7.108, 0.801, -16.316], [-4.528, 2.654, -16.215], [-3.279, 5.345, -15.469], [-0.539, 3.6, -15.371], [-0.588, 5.351, -15.476], [-5.8, 1.691, -15.412], [-3.317, 3.593, -15.379], [-5.796, 4.437, -15.055], [-1.931, 0.737, -14.521], [-1.931, 2.688, -14.257], [-5.801, 1.232, -13.497], [-3.611, 5.459, -13.37], [-0.253, 5.446, -13.376], [-1.935, 2.803, -11.787], [-5.804, 2.694, -11.605], [-7.718, 4.072, -11.519], [-3.89, 4.073, -11.522], [-1.935, 1.381, -9.804], [-5.803, 1.366, -9.655], [-0.008, 5.485, -9.64], [-3.861, 5.484, -9.64], [-1.935, 2.724, -7.808], [-5.804, 2.753, -7.734], [-0.01, 4.106, -7.726], [-3.859, 4.106, -7.726], [-3.861, 0.004, -5.798], [-5.804, 1.368, -5.808], [-0.008, 0.004, -5.798], [-1.934, 1.382, -5.833], [-1.935, 2.736, -3.869], [-3.869, 4.104, -3.869], [-5.804, 2.736, -3.869], [0.0, 4.104, -3.869], [0.0, 0.0, -1.935], [-1.935, 1.368, -1.935], [-3.869, 0.0, -1.935], [-5.804, 1.368, -1.935], [-5.804, 2.736, 0.0], [0.0, 4.104, 0.0], [-1.935, 2.736, 0.0], [-3.869, 4.104, 0.0], [-3.869, 0.0, 1.935], [-5.804, 1.368, 1.935], [0.0, 0.0, 1.935], [-1.935, 1.368, 1.935], [-1.935, 2.736, 3.869], [-3.869, 4.104, 3.869], [-5.804, 2.736, 3.869], [0.0, 4.104, 3.869], [-0.001, -0.029, 5.852], [-1.923, 1.36, 5.79], [-3.87, 0.011, 5.799], [-5.817, 1.36, 5.79], [-3.871, 4.094, 7.717], [-5.815, 2.741, 7.703], [-1.927, 2.742, 7.702], [-0.002, 4.113, 7.859], [-3.872, 5.424, 9.667], [-5.785, 1.331, 9.583], [-1.958, 1.33, 9.58], [-0.002, 5.533, 9.846], [-1.685, 2.705, 11.437], [-6.066, 2.718, 11.431], [-3.875, 3.962, 11.558], [-7.745, 5.419, 12.316], [-7.745, 3.469, 12.579], [-3.88, 1.696, 13.114], [-6.36, 0.852, 13.44], [-3.876, 4.422, 13.473], [-1.348, 2.611, 13.537], [-1.398, 0.859, 13.432], [-6.399, 2.605, 13.53], [-5.149, 5.386, 14.276], [-2.567, 3.532, 14.376], [-7.745, 1.689, 14.348], [-2.607, 5.39, 14.268], [-5.18, 3.526, 14.369], [-7.742, 4.365, 15.26], [-3.875, 0.769, 15.36], [-3.878, 2.614, 15.365], [-5.249, 5.316, 16.057], [-2.531, 3.491, 16.128], [-7.745, 1.714, 16.011], [-2.497, 5.304, 16.045], [-5.226, 3.501, 16.119], [-6.489, 0.744, 16.874], [-1.306, 2.584, 16.929], [-3.876, 4.433, 16.916], [-1.255, 0.733, 16.86], [-6.454, 2.596, 16.915], [-3.875, 1.715, 17.841], [-7.746, 3.512, 17.791], [-7.746, 5.308, 17.799], [-1.306, 2.616, 18.689], [-6.437, 0.769, 18.647], [-3.876, 4.425, 18.598], [-6.439, 2.604, 18.676], [-1.323, 0.782, 18.633], [-2.556, 3.518, 19.49], [-5.186, 5.339, 19.446], [-7.745, 1.69, 19.525], [-5.188, 3.505, 19.475], [-2.572, 5.351, 19.433], [-7.744, 4.452, 20.275], [-3.876, 0.774, 20.322], [-3.876, 2.571, 20.313], [-5.165, 5.332, 21.205], [-2.634, 3.466, 21.262], [-7.745, 1.7, 21.208], [-2.579, 5.319, 21.192], [-5.126, 3.478, 21.248], [-6.394, 0.764, 22.001], [-1.39, 2.566, 22.078], [-3.876, 4.451, 22.112], [-1.353, 0.754, 21.993], [-6.369, 2.578, 22.065]]}}], "notes_on_the_results": {"notes": ["the search could add or remove atoms at the chemical potentials given, as if from a reservoir, and the interface energy includes what that gained; had the two crystals been their only source, with pure elements left over, the same cells would give 2.13 J/m², or less if those elements reacted in turn"]}, "run_times": ["structure search with the learned potential PET-MAD, 3 runs (122 to 260 atoms): 577 to 1,919 s each on 16 vCPUs (AMD EPYC).", "r²SCAN relaxation in our DFT code, 3 runs (122 to 260 atoms): 139 to 834 s each on 16 vCPUs (AMD EPYC).", "r²SCAN single point in our DFT code (260 atoms): 620 s on 16 vCPUs (AMD EPYC).", "r²SCAN single point in our DFT code, 2 runs (122 to 256 atoms): 59 to 156 s each on 16 vCPUs (AMD EPYC)."]}